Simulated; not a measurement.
{"formula": "PbVO3Cl", "space_group": "Pnma", "property": "relaxed structure and ground state", "method": {"name": "PBEsol", "program": "VASP 6.6.1", "in_general": "The crystal is relaxed with density functional theory in VASP, a plane-wave PAW code, using PBEsol, a GGA functional, with spin. DFT starts from a learned potential's guess (PET-MAD or PET-OMat) where that lies near the starting structure, and from the starting structure too where the guess goes far. A few collinear magnetic orders are tried wherever a moment survives, and the relaxation keeps the starting symmetry unless such an order lowers it. All this is at 0 K, for perfectly ordered crystals, without zero-point energy, spin–orbit coupling, a Hubbard U or long-range dispersion forces. VASP gives the energies, forces and stresses, and our own optimiser moves the atoms and the cell, with the stress corrected for the finite cutoff.", "caveats": ["Spin–orbit coupling, which is left out, may narrow this gap. In our tests on 186 insulators with lead, pooled over methods from PBE and r²SCAN to hybrids and G₀W₀, it took 0.3 eV off the gap in the median, and up to 1.4."]}, "structure": {"cell": {"a": 10.087, "b": 5.247, "c": 7.114}, "sites": [["Pb", "4c", 0.1692, 0.25, 0.1044], ["V", "4c", 0.0269, 0.25, 0.5693], ["O", "4c", 0.1378, 0.25, 0.733], ["O", "8d", 0.0884, 0.0075, 0.3869], ["Cl", "4c", 0.3942, 0.25, 0.4461]], "relaxed_in": "PBEsol", "starting_structure": "a measured one from the Crystallography Open Database", "before_relaxation": {"space_group": "Pnma", "cell": {"a": 10.022, "b": 5.287, "c": 7.171}, "sites": [["Pb", "4c", 0.1701, 0.25, 0.1154], ["V", "4c", 0.0274, 0.25, 0.5681], ["O", "4c", 0.1401, 0.25, 0.7284], ["O", "8d", 0.0892, 0.0084, 0.3867], ["Cl", "4c", 0.3951, 0.25, 0.447]]}}, "values": {"volume_Å3_per_atom": 15.69, "density_g_per_cm3": 6.03, "formation_energy_eV_per_atom": -1.929, "band_gap_eV": 2.03, "least_direct_gap_eV": 2.16, "magnetic_order": "none"}, "measured": ["Measured at 153 K: a = 10.022 Å, b = 5.287 Å and c = 7.171 Å (Sahin and Emirdag-Eanes, Zeitschrift für Kristallographie - New Crystal Structures 222, 159, 2007; COD 8102966). The relaxed volume is 0.9% smaller. In the measured cell, the relaxed fractional coordinates put every atom within 0.08 Å of its measured place."], "notes_on_the_results": {"notes": ["Relaxed PbVO₃Cl: space group Pnma, 24 atoms in the primitive cell, 15.69 Å³ per atom, 6.03 g/cm³", "Neighbours: Pb has 3 O (2 at 2.51 and 1 at 2.66 Å) and 4 Cl (1 at 2.80, 2 at 2.93 and 1 at 3.33 Å) [4 more O at 3.19 to 3.39 Å]. V has 5 O (1 at 1.62, 2 at 1.81 and 2 at 1.92 Å) [VO₅ square pyramid]. O1 has 1 V at 1.62 Å and 1 Pb at 2.66 Å (V–O–Pb 143°). O2 has 2 V at 1.81 and 1.92 Å (100° apart) and 1 Pb at 2.51 Å. Cl has 4 Pb (1 at 2.80, 2 at 2.93 and 1 at 3.33 Å). The shortest V–V distance is 2.85 Å and Pb–V 3.61 Å.", "The strongest bonds, judged by their lengths, form layers, and the shortest contact between those is Pb–O at 3.19 Å.", "DFT ends in this structure both from the starting structure and from a learned potential's guess.", "Formation energy: −1.929 eV per atom, from fcc Pb (space group Fm-3m), bcc V (space group Im-3m), O₂ molecules and Cl₂ molecules.", "Magnetism: no moments survive from a start with parallel spins.", "Band gap (PBEsol): 2.03 eV, indirect, from the zone-boundary point k = (0, 0.5, 0.5) to the zone-boundary point k = (0.5, 0, 0.5). The least direct gap is 2.16 eV, at Γ. Spin–orbit coupling, which is left out, may narrow this gap. In our tests on 186 insulators with lead, pooled over methods from PBE and r²SCAN to hybrids and G₀W₀, it took 0.3 eV off the gap in the median, and up to 1.4. Here k is in the reciprocal axes of the conventional cell."]}, "run_times": {"this_calculation": ["The learned potential PET-OMat, first guess at the structure, which DFT may not use (24 atoms): 11 s on 4 vCPUs (AMD EPYC).", "VASP, PBEsol single point, 2 runs (24 atoms, spin-polarised, light settings): 1.8 min (12 k-points) and 2.0 min (18 k-points) on 32 vCPUs (AMD EPYC).", "The learned potential PET-OMat, finite-difference Hessian to precondition DFT's relaxation, 3 runs (24 atoms): 10 to 11 s each on 4 vCPUs (AMD EPYC), summing to 32 s.", "VASP, PBEsol relaxation, 3 runs (24 atoms): from 7.2 min (12 k-points, 7 steps) to 8.7 min (48 k-points, 3 steps) on 32 vCPUs (AMD EPYC), summing to 24 min.", "VASP, PBEsol single point with band energies (24 atoms, 36 k-points, bands at 140 k-points): 15 min on 32 vCPUs (AMD EPYC).", "Together these used 23 vCPU-hours."]}}